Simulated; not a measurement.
{"formula": "MnPd5In2", "space_group": "Fmmm", "property": "magnetic ground state among collinear orders", "method": {"name": "r²SCAN", "program": "dft", "known_error": "On metals of V to Ni other than oxides and halides in our tests, it told rightly whether a magnet has a net moment or is an antiferromagnet in 82 of 96, made strong magnets' net moments 14% too large on average, and gave moments to 13 of 22 that have no magnetic order. Its competing phases and elements may have used any of our builds. Put on one zero, their energies agreed within 0.13 meV per atom in nine of ten, but about one magnetic run in fifty ended in another state."}, "notes": ["The moments are spins alone, and a site's is that within a sphere whose radius is about 0.4 of its atom's shortest bond.", "A label such as Pd1 counts that element's sites, in the structure's order.", "Plain r²SCAN's moments in the antiferromagnetic metals that we tested were about right where the measured ones are large, but 1 to 2 μB too high where those are about 2 μB or less. Plain r²SCAN also gives moments, small or large, to many metals that have no magnetic order."], "caution": "Some of these results are doubtful; see the notes after them.", "structure": {"cell": {"a": 5.99, "b": 7.365, "c": 11.712}, "sites": [["Mn", "4a", 0, 0, 0], ["Pd", "4b", 0, 0, 0.5], ["Pd", "16j", 0.25, 0.25, 0.1228], ["In", "8i", 0, 0, 0.2567]], "relaxed_in": "r²SCAN", "starting_structure": "a calculated one from the Alexandria database"}, "values": {"magnetic_order": "antiferromagnetic", "kind_of_order_is_decided_in_this_method": true, "net_moment_μB_per_formula_unit": 0.0, "site_moments_μB": {"Mn": [4.29, -4.29], "Pd1": [0.12, -0.12]}, "list_of_orders_from_another_structure_or_filling": [{"order": "the ground state's order (spins opposed in all of the Mn–Mn pairs at 4.67 Å and half at 6.80 Å)", "energy_meV_per_magnetic_atom": -24}, {"order": "spins opposed in half of the Mn–Mn pairs at 4.67 Å and half at 6.80 Å", "energy_meV_per_magnetic_atom": -15.1}, {"order": "spins opposed in none of the Mn–Mn pairs at 4.67 Å and all at 6.80 Å", "energy_meV_per_magnetic_atom": -7.9}, {"order": "parallel spins", "energy_meV_per_magnetic_atom": 0}]}, "ground_state": {"method": "r²SCAN", "program": "dft", "energy_above_hull_meV_per_atom": 74}, "notes_on_the_results": {"notes": ["By their coarse meshes of k-points, the list's energies can be several meV off.", "The runs in the list of orders had another structure, spin state or filling of the orbitals than the ground state, so their energies don't measure the coupling of its spins.", "The crystal's relaxation began in space group I4/mmm with 8 atoms in the primitive cell, and didn't keep that symmetry.", "Spins are opposed in all of the Mn–Mn pairs at 4.75 Å and in none at 5.99 Å. The spins form alternating (011) layers, 3.1 Å apart. In the usual tetragonal axes of the undistorted crystal, they are (112) layers.", "This is the lowest state found from four collinear starts. The list's distances and energies, per Mn, are from rougher runs with fewer k-points, on the structure to which parallel spins first relaxed. With the two compared states relaxed and with the full k-points, this state lies 30 meV per Mn below parallel spins.", "Parallel spins gain 76 meV per Mn by a distortion that changes the crystal's symmetry, to which an opposed order led, and the comparison allows for that."]}}